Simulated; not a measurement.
{"formula": "MoRhP2", "space_group": "P6_3/mmc", "property": "orbital make-up of the electronic states", "method": {"name": "r²SCAN, with Löwdin's projections of the states", "program": "our DFT code", "known_error": "In our tests on 61 crystals, our DFT code and VASP agreed within 0.05 eV on a centre and 1 point on a share nine times in ten, but another choice of orbitals often changes a share by 10 to 60% of itself, and typically moves a centre by 0.1 eV, or by 0.3 for an early metal's d and 0.7 for a metal's p."}, "notes": ["Our DFT code projects the states on free atoms' orbitals, made orthogonal by Löwdin's method, and our own script averages over energy, so counts and shares are approximate.", "A shell's centre is the mean energy of the middle 80% of its filled states, over all its element's atoms, and its marks are the means around their 10% and 90% points. Its count includes its share of the bonds, so a formally empty shell has one too.", "Energies are from the Fermi level, and states are counted down to −12 eV, or −17 for Mo 4d and P 3p. A shell may have gaps between its marks, so its centre is a mean and needn't be a level. Weight in a distant band can pull a mark far out, and the centre too.", "Densities of states are of both spins, and are converged to about 5%, except beside narrow peaks and in dips. Those at the Fermi level are averaged over about 0.1 eV, so beside a steep edge they take in its tail.", "The rest of the states lies in shells that aren't named, such as most elements' outer s, or in no orbital, as between the atoms. Most metals' empty p shells aren't projected on, so their neighbours' counts and shares take in part of that weight."], "structure": {"cell": {"a": 3.388, "c": 11.63}, "sites": [["Mo", "2b", 0, 0, 0.25], ["Rh", "2a", 0, 0, 0], ["P", "4f", "1/3", "2/3", 0.1206]], "relaxed_in": "r²SCAN", "starting_structure": "a calculated one from the Alexandria database"}, "values": {"filled_shells": {"Mo 4d": {"electrons_per_atom": 5.4, "centre_eV": -3.38, "lower_mark_eV": -7.9, "upper_mark_eV": -1.1}, "Rh 4d": {"electrons_per_atom": 8.2, "centre_eV": -3.49, "lower_mark_eV": -6.3, "upper_mark_eV": -1.2}, "P 3p": {"electrons_per_atom": 3.4, "centre_eV": -4.92, "lower_mark_eV": -7.0, "upper_mark_eV": -1.8}}, "states_at_the_fermi_level_per_eV_per_atom": 0.42, "mean_states_per_eV_per_atom_in_ranges_from_the_fermi_level": {"−1.5 to 0 eV": 0.47, "−0.3 to 0 eV": 0.38, "0 to 0.3 eV": 0.43, "0 to 1.5 eV": 0.44}, "shares_at_the_fermi_level_percent": {"Mo 4d": 31, "Rh 4d": 31, "P 3p": 30, "the rest": 8}, "states_at_the_fermi_level_per_eV_per_atom_of_its_element": {"Mo 4d": 0.52, "Rh 4d": 0.52, "P 3p": 0.26}}, "ground_state": {"method": "r²SCAN", "program": "our DFT code", "energy_above_hull_meV_per_atom": 70, "magnetic_order": "none"}, "notes_on_the_results": {"notes": ["Within 1.5 eV of the Fermi level the density of states, per eV and atom and averaged over about 0.1 eV, is highest (0.85) at −1.15 eV. Within 1.5 eV of the Fermi level it is lowest (0.21) at −0.60 eV."]}, "run_times": {"this_property": ["Our DFT code, r²SCAN single point with density of states (8 atoms, 432 k-points, 2,904-point k-mesh for the density of states): 64 s on 4 vCPUs (Intel Xeon)."]}}